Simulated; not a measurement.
{"formula": "YAuGa", "space_group": "P-6m2", "property": "optical response and colour of a metal", "method": {"name": "r²SCAN", "program": "dft", "known_error": "In our tests on 21 metals, its reflectance near 633 nm missed the measured one by 4 percentage points in the median, but by 19 to 28 in copper, TiN and AuAl₂, and in an earlier test by 38 in VN."}, "notes": ["The spectrum is that of independent particles, without local fields or spin–orbit coupling. The free electrons' damping isn't calculated, but taken as 0.1 eV. The transitions between bands are smeared by 0.1 eV, and their lifetimes, which would smooth peaks and dips, are left out.", "A reflectance is a flat surface's at normal incidence, and the colour is that of its mirror reflection in daylight. They and ε are means over polarisations. The film is free-standing and has that mean ε, and the sunlight is AM1.5G. The sphere is far smaller than the wavelength, and a value for a range is a mean over photon energy. The dip is the lowest clear local minimum from 390 to 750 nm, and its place is only rough.", "r²SCAN puts the filled d bands of Au too high, so any transitions from them begin too low, in a true metal by some tenths of an eV.", "The lowest plasmon is taken as the first energy at which ε₁ rises through zero with an ε₂ under 2, or under 5 if that zero is sharp. The strongest peak of energy loss can lie far higher. Over 8 eV ε₁ often grazes zero, so the plasmon can be many eV wide, and another zero could have counted. Its energy hasn't been tested against measurement."], "caution": "The crystal's structure or ground state is in some doubt; see the notes after the results.", "values": {"unscreened_plasma_energy_of_free_electrons_eV": 3.93, "least_unscreened_plasma_energy_over_polarisations_eV": 3.72, "polarisation_of_plasmon_and_onset": "along c", "lowest_plasmon_eV": 12.79, "interband_onset_eV": null, "reflectance_percent": {"450 nm": 42, "550 nm": 54, "633 nm": 51, "650 nm": 50}, "permittivity_at_633_nm": {"ε1": 2.7, "ε2": 17}, "dip_in_reflectance": {"wavelength_nm": 400, "reflectance_percent": 36}, "interband_ε2": {"0.5 eV": 23, "0.75 eV": 36, "1 eV": 39, "1.25 eV": 29, "1.5 eV": 17, "2 eV": 19, "3 eV": 8.2, "5 eV": 8.6}, "colour_CIELAB": {"L*": 78, "a*": -3, "b*": 11, "C*": 12}, "sunlight_absorbed_by_an_opaque_piece_percent": 45, "daylight_through_a_10_nm_film_percent": 29, "width_of_hyperbolic_range_eV": 0.0, "absorption_of_a_small_sphere_in_water_um2_per_um3": {"400 to 700 nm": 20, "700 to 1350 nm": 6.2}, "mean_interband_ε2_from_800_to_2500_nm": 30}, "structure": {"cell": {"a": 4.497, "c": 7.106}, "sites": [["Y", "1a", 0, 0, 0], ["Y", "1b", 0, 0, 0.5], ["Au", "2h", "1/3", "2/3", 0.2399], ["Ga", "2i", "2/3", "1/3", 0.2817]], "relaxed_in": "r²SCAN", "starting_structure": "a calculated one from the Alexandria database"}, "ground_state": {"method": "r²SCAN", "program": "dft", "energy_above_hull_meV_per_atom": 15, "magnetic_order": "none"}, "notes_on_the_results": {"notes": ["The free electrons' plasma energy is 3.93 eV (3.7 across c and 4.3 along c). The plasmon is given for light polarised along c, where the crystal conducts best. That polarisation's ε₁ first rises through zero at 0.74 eV, but with an ε₂ of 41 that is too damped to count as a plasmon. The lowest zero that is sharp, or has little loss, is the plasmon at 12.79 eV.", "Up to 8 eV, the mean ε₂ of the transitions between bands has local peaks of 39 at 1.0 eV and 12 at 3.6 eV. For light polarised along c, the ε₂ of the transitions between bands is already over 1 at 0.3 eV, the lowest energy that is looked at, so no onset is given. A clear window, in which it stays under 1 just above the plasmon, is looked for only where the plasmon lies under 5 eV.", "At 633 nm, by axis, ε is 6.4 + 19i across c and −4.7 + 14i along c. Depending on the polarisation, it reflects 49% across c and 56% along c, a contrast of 7 points.", "The absorption of a small sphere of it in water has no strong, clear peak between 0.5 and 5 eV, but rises to 58 μm² per μm³ by 5 eV. The sphere's plasmon needs ε₁ near −3.5 and a small ε₂.", "From 7.33 eV to 8 eV, the highest that is looked at, ε₁ is negative for one polarisation and positive for another, and that is the widest of several such stretches. But to count as hyperbolic it has to be larger in size than ε₂ in both, and no such range is 0.05 eV wide. Within that stretch it comes nearest at 7.92 eV, where ε is −1.6 + 3.1i across c and 1.6 + 3.3i along c.", "The remaining notes are on the crystal's structure and ground state.", "The crystal lies 15 meV per atom above another structure of this formula, one built by analogy with a form of CeAgGa, in space group Imm2."]}, "run_times": {"this_property": ["r²SCAN single point with independent-particle optics (6 atoms, 600 k-points, 91 bands, k·p interpolation between the k-points): 93 s on 4 vCPUs (Intel Xeon)."]}}